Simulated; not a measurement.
{"formula": "Ca2YPaO6", "space_group": "R3", "property": "effective masses", "method": {"name": "r²SCAN without spin–orbit coupling or phonons, as the bare bands' conductivity masses, averaged over each edge's carriers at 300 K", "program": "The DFT code and BoltzTraP2 26.3.1"}, "notes": ["A carrier's mass is the harmonic mean over directions.", "The distance to the next band is the least at one k-point, among the states within 0.1 eV of the edge.", "A density-of-states mass gives the effective density of states at 300 K, and can lie under the conductivity mass where a band isn't parabolic.", "Values are capped at 50 mₑ. A heavier mass is only rough, and the interpolation's noise can make it far too light.", "In reality an actinide's 5f bands are much changed by spin–orbit coupling and by correlation, which are left out, so the figures for any edge that is made of them are only a rough guide.", "Coordinates of k are in the reciprocal axes of the conventional cell.", "The remaining notes are on the crystal's structure and ground state.", "Few compounds of Pa have been made, so a missing competing phase is likelier than usual.", "Where empty 5f levels set the gap, that in r²SCAN can be far narrower than a hybrid functional's, and we haven't tested it against measurement.", "With spin–orbit coupling a gap in r²SCAN is usually too narrow, so it needn't be nearer the real one than the gap without."], "caution": "Some of these results are doubtful; see the notes after them.", "values": {"electron_mass_mₑ": "over 50", "electron_masses_by_direction_mₑ": {"in the ab plane": "over 50", "along c": "over 50"}, "electron_density_of_states_mass_mₑ": 35, "effective_density_of_conduction_states_at_300_K_per_cm3": 5.2e+21, "conduction_bottom_at": "zone-boundary point k = (0.5, 0, 0.5)", "distance_to_the_next_conduction_band_eV": 0.53, "hole_mass_mₑ": 2.4, "hole_masses_by_direction_mₑ": {"in the ab plane": 2.3, "along c": 2.6}, "hole_density_of_states_mass_mₑ": 5.3, "effective_density_of_valence_states_at_300_K_per_cm3": 3e+20, "valence_top_at": "zone-boundary point k = (0, 0.5, 1)", "distance_to_the_next_valence_band_eV": 0.03}, "structure": {"cell": {"a": 5.847, "c": 15.055}, "sites": [["Ca", "3a", 0, 0, 0], ["Ca", "3a", 0, 0, 0.4972], ["Y", "3a", 0, 0, 0.2181], ["Pa", "3a", 0, 0, 0.7146], ["O", "9b", 0.0549, 0.3524, 0.7825], ["O", "9b", 0.0607, 0.6932, 0.2861]], "relaxed_in": "r²SCAN", "starting_structure": "a calculated one from the Alexandria database"}, "ground_state": {"method": "r²SCAN", "program": "dft", "energy_above_hull_meV_per_atom": 48, "magnetic_order": "none"}, "notes_on_the_results": {"notes": ["Electrons, whose edge lies at the zone-boundary point k = (0.5, 0, 0.5): 72 mₑ in the ab plane and 89 along c, with a harmonic mean of 77. Their density-of-states mass, with all bands and valleys, is 35.2 mₑ. At the edge's own wavevector, the next band lies 0.60 eV higher. Among the states within 0.1 eV of the edge, that vertical distance falls to about 0.53 eV."], "on_the_method": {"known_error": "We have no test on bands as narrow as its electrons', whose masses depend strongly on the functional, and whose real carriers often hop as small polarons."}}, "run_times": {"this_property": ["r²SCAN single point with band energies (10 atoms, 4×4×4 k-mesh, bands at 60 k-points): 28 s on 4 vCPUs (Intel Xeon).", "r²SCAN single point with band energies, 4 runs (10 atoms, 4×4×4 k-mesh): from 8 s (bands at 299 k-points) to 28 s (bands at 320 k-points) on 16 vCPUs, summing to 69 s.", "BoltzTraP2, band interpolation and Boltzmann transport (10 atoms, 4 bands, 592 irreducible k-points): 6 s on 4 vCPUs (AMD EPYC).", "Together these used 21 vCPU-minutes."]}}